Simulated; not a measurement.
{"formula": "C10H10Br2O2", "space_group": "Cc", "property": "relaxed structure and formation energy", "method": {"name": "r²SCAN+rVV10", "program": "dft", "known_error": "On molecular and organic crystals with hydrogen in our tests, none with a Hubbard U, it put 14 formation energies 0.1 eV per atom below their measured enthalpies, and made volumes 5% too small, on average. Its competing phases and elements may have used any of our builds. Put on one zero, their energies agreed within 0.13 meV per atom in nine of ten, but about one magnetic run in fifty ended in another state."}, "notes": ["The hull is built from a list of measured and predicted phases of these elements, in the same method. Most of those were relaxed by a learned potential and then loosely by DFT, which in a few left the potential's cell as it was.", "The formation energy leaves out zero-point energy, which matters with so much hydrogen.", "The cohesive energy is relative to free atoms, and not to free molecules.", "An organic compound can lie far above the hull and still keep, since its bonds change only over high barriers.", "The groups are judged by their atoms' distances, and leave out bonds to metals.", "A label such as C1 counts that element's sites, in the structure's order.", "The formation energy is relative to graphite, H₂ molecules, O₂ molecules and solid Br₂.", "Our list of phases has no other structure of this formula, so none was compared."], "caution": "Some of these results are doubtful; see the notes after them.", "structure": {"cell": {"a": 5.243, "b": 17.959, "c": 11.237, "beta": 102.6}, "sites": [["C", "4a", 0, 0.0201, 0], ["C", "4a", 0.0523, 0.2687, 0.4535], ["C", "4a", 0.0431, 0.0981, 0.3897], ["C", "4a", 0.0551, 0.0999, 0.0293], ["C", "4a", 0.0971, 0.0185, 0.4173], ["C", "4a", 0.172, 0.272, 0.7887], ["C", "4a", 0.2791, 0.3993, 0.042], ["C", "4a", 0.3086, 0.2808, 0.9232], ["C", "4a", 0.3236, 0.4802, 0.0663], ["C", "4a", 0.3683, 0.3611, 0.9562], ["H", "4a", 0.0235, 0.1327, 0.9454], ["H", "4a", -0.0019, 0.3069, 0.7643], ["H", "4a", 0.1509, 0.2638, 0.549], ["H", "4a", 0.1126, 0.2139, 0.7716], ["H", "4a", 0.1898, 0.2542, 0.3972], ["H", "4a", 0.1739, 0.262, 0.9787], ["H", "4a", 0.2599, 0.1066, 0.0762], ["H", "4a", 0.3064, 0.2865, 0.7309], ["H", "4a", 0.4326, 0.3796, 0.5886], ["H", "4a", 0.4941, 0.1732, 0.9359], ["O", "4a", 0.1433, 0.1305, 0.3163], ["O", "4a", 0.2162, 0.4865, 0.6361], ["Br", "4a", 0.0743, 0.3539, 0.1415], ["Br", "4a", 0.3183, 0.0262, 0.8264]], "relaxed_in": "r²SCAN+rVV10", "before_relaxation": {"source": "a measured one from the Crystallography Open Database", "space_group": "Cc", "cell": {"a": 5.451, "b": 18.594, "c": 11.426, "beta": 100.94}, "sites": [["C", "4a", 0, 0.0169, 0], ["C", "4a", 0.041, 0.2635, 0.4536], ["C", "4a", 0.0473, 0.0977, 0.3937], ["C", "4a", 0.048, 0.095, 0.029], ["C", "4a", 0.0982, 0.0203, 0.4205], ["C", "4a", 0.1866, 0.2784, 0.7941], ["C", "4a", 0.2861, 0.4, 0.0428], ["C", "4a", 0.3106, 0.2858, 0.9234], ["C", "4a", 0.3316, 0.4777, 0.0675], ["C", "4a", 0.3739, 0.3634, 0.9588], ["H", "4a", 0.0011, 0.1232, 0.9579], ["H", "4a", 0.0387, 0.3075, 0.7786], ["H", "4a", 0.1093, 0.2604, 0.5373], ["H", "4a", 0.1422, 0.229, 0.7773], ["H", "4a", 0.1646, 0.2485, 0.4089], ["H", "4a", 0.1901, 0.2693, 0.9711], ["H", "4a", 0.2224, 0.102, 0.061], ["H", "4a", 0.2999, 0.2938, 0.7443], ["H", "4a", 0.4513, 0.3902, 0.5868], ["H", "4a", 0.4926, 0.1878, 0.9333], ["O", "4a", 0.1488, 0.1292, 0.3224], ["O", "4a", 0.235, 0.4905, 0.6391], ["Br", "4a", 0.0837, 0.3567, 0.1403], ["Br", "4a", 0.3184, 0.0222, 0.8308]]}}, "values": {"formation_energy_eV_per_atom": -0.153, "energy_above_hull_meV_per_atom": 245, "cohesive_energy_eV_per_atom": 4.7, "band_gap_eV": 1.82, "gap_is_direct": true, "least_direct_gap_eV": 1.82, "density_g_per_cm3": 2.07, "volume_Å3_per_atom": 10.76, "magnetic_order": "none", "covalent_groups_of_non_metals_per_formula_unit": {"C10H10Br2O2": 1}, "dimensions_of_bonding": 0, "is_polar": true, "nearest_neighbours_Å": {"C–H": 1.09, "C–O": 1.22, "C–C": 1.34, "C–Br": 1.88}, "neighbours": {"C1 and C10": "3 C at 1.34 to 1.51 Å", "C2, C4 and C6": "3 H at 1.09 Å and 1 C at 1.49 to 1.53 Å", "C3 and C9": "1 O at 1.22 Å and 2 C at 1.48 to 1.49 Å", "C5 and C7": "2 C at 1.34 to 1.49 Å (124° apart) and 1 Br at 1.88 to 1.89 Å", "C8": "1 H at 1.09 Å and 3 C (1 at 1.51 and 2 at 1.53 Å)", "H1, H2, H3, H4, H5, H6, H7, H8, H9 and H10": "1 C at 1.09 Å", "O1 and O2": "1 C at 1.22 Å", "Br1 and Br2": "1 C at 1.88 to 1.89 Å"}, "lowest_mixture_of_other_formulas": [{"formula": "(H3O)Br", "space_group": "R3m", "share_of_atoms": 0.417, "formation_energy_eV_per_atom": -0.827, "structure_is_from": "the Materials Project"}, {"formula": "C", "share_of_atoms": 0.375}, {"formula": "CH4", "space_group": "I-43m", "share_of_atoms": 0.208, "formation_energy_eV_per_atom": -0.258, "structure_is_from": "the Materials Project"}], "energy_above_that_mixture_meV_per_atom": 245}, "measured": ["Measured at 295 K: a = 5.451 Å, b = 18.594 Å, c = 11.426 Å and β = 100.94° (Acta Crystallographica E, 2002; COD 2200951). The relaxed volume is 9.2% smaller. In the measured cell, the relaxed fractional coordinates put every atom but H within 0.14 Å of its measured place, and every H within 0.32 Å. A measured place of H is often rough, above all where it was found with X-rays, which hardly see H and put it too near the atom that it is bonded to.", "Measured: volume 11.84 Å³/atom (295 K, diffraction)."], "notes_on_the_results": {"notes": ["DFT reaches this structure both by itself and after a learned potential has taken the relaxation's first steps. No distortion of lower symmetry was looked for, except any that an order of spins or orbitals brings, so the crystal may be unstable against one.", "Its volume ends 9% smaller than in the measured structure from which it began. The calculation leaves out thermal and zero-point expansion.", "The strongest bonds, judged by their lengths, form separate C₁₀H₁₀O₂Br₂ groups, and the shortest contact between those is H–H at 2.07 Å. Between atoms other than H it is C–O at 3.20 Å.", "No moments survive from a start with parallel spins.", "The band gap is direct, at the zone-boundary point k = (0.5, 0.5, 0). Here k is in the reciprocal axes of the conventional cell.", "In our tests on crystals of molecules, so narrow a gap in r²SCAN+rVV10 was typically 25 to 40% narrower than HSE06's, which may itself be too narrow."]}, "run_times": {"relaxation_and_ground_state": ["The learned potential PET-MAD, first guess at the structure, which DFT may not use (48 atoms): 30 s on 4 vCPUs (Intel Xeon).", "r²SCAN+rVV10 single point, 2 runs (48 atoms, 20 k-points, spin-polarised): 16 to 17 s each on 16 vCPUs (AMD EPYC).", "r²SCAN+rVV10 relaxation, 5 runs (48 atoms): from 12 s (20 k-points, 2 steps) to 38 s (20 k-points, 14 steps) on 16 vCPUs (AMD EPYC), summing to 2.0 min.", "r²SCAN+rVV10 single point with band energies, 2 runs (48 atoms, 20 k-points): 23 s (bands at 38 k-points) and 29 s (bands at 67 k-points) on 16 vCPUs (AMD EPYC).", "Together these used 57 vCPU-minutes."]}}